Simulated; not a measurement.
{"formula": "C28H12F4N4O2S2", "space_group": "P-1", "property": "relaxed structure and formation energy", "method": {"name": "r²SCAN+rVV10", "program": "dft", "known_error": "On molecular and organic crystals with hydrogen in our tests, none with a Hubbard U, it put 14 formation energies 0.1 eV per atom below their measured enthalpies, and made volumes 5% too small, on average. Its competing phases and elements may have used any of our builds. Put on one zero, their energies agreed within 0.13 meV per atom in nine of ten, but about one magnetic run in fifty ended in another state."}, "notes": ["The hull is built from a list of measured and predicted phases of these elements, in the same method. Most of those were relaxed by a learned potential and then loosely by DFT, which in a few left the potential's cell as it was.", "The formation energy leaves out zero-point energy, which matters with so much hydrogen.", "The cohesive energy is relative to free atoms, and not to free molecules.", "An organic compound can lie far above the hull and still keep, since its bonds change only over high barriers.", "The groups are judged by their atoms' distances, and leave out bonds to metals.", "A label such as C1 counts that element's sites, in the structure's order.", "The formation energy is relative to graphite, H₂ molecules, O₂ molecules, N₂ molecules, orthorhombic S₈ and F₂ molecules.", "Our list of phases has no other structure of this formula, so none was compared."], "caution": "Some of these results are doubtful; see the notes after them.", "values": {"formation_energy_eV_per_atom": -0.065, "energy_above_hull_meV_per_atom": 408, "cohesive_energy_eV_per_atom": 5.42, "band_gap_eV": 0.38, "gap_is_direct": false, "least_direct_gap_eV": 0.41, "density_g_per_cm3": 1.71, "volume_Å3_per_atom": 10.78, "magnetic_order": "none", "covalent_groups_of_non_metals_per_formula_unit": {"C12F4N4": 1, "C16H12O2S2": 1}, "dimensions_of_bonding": 0, "is_polar": false, "nearest_neighbours_Å": {"C–H": 1.08, "C–N": 1.16, "C–F": 1.33, "C–O": 1.34, "C–C": 1.36, "C–S": 1.73}, "neighbours": {"C1 and C6": "1 N at 1.16 Å and 1 C at 1.42 Å (N–C–C 176 to 177°)", "C2, C3 and C11": "3 C at 1.40 to 1.43 Å", "C4 and C5": "1 F at 1.33 Å and 2 C at 1.36 to 1.43 Å", "C7": "3 H at 1.09 Å and 1 O at 1.43 Å", "C8": "1 O at 1.34 Å and 2 C at 1.39 and 1.42 Å", "C9, C10 and C13": "1 H at 1.08 Å and 2 C at 1.38 to 1.42 Å (C–C–C 118 to 121°)", "C12 and C14": "2 C at 1.39 to 1.42 Å (114 to 121° apart) and 1 S at 1.73 to 1.75 Å", "H1, H2, H3, H4, H5 and H6": "1 C at 1.08 to 1.09 Å", "O": "2 C at 1.34 and 1.43 Å (117° apart)", "N1 and N2": "1 C at 1.16 Å", "S": "2 C at 1.73 and 1.75 Å (90° apart)", "F1 and F2": "1 C at 1.33 Å"}, "lowest_mixture_of_other_formulas": [{"formula": "C", "share_of_atoms": 0.5}, {"formula": "NH4HF2", "space_group": "Pmna", "share_of_atoms": 0.308, "formation_energy_eV_per_atom": -1.183, "structure_is_from": "the Materials Project"}, {"formula": "C3H3O3N3", "space_group": "C2/c", "share_of_atoms": 0.154, "formation_energy_eV_per_atom": -0.711, "structure_is_from": "the Materials Project"}, {"formula": "S", "share_of_atoms": 0.038}], "energy_above_that_mixture_meV_per_atom": 408}, "measured": ["Measured at 298 K: a = 7.066 Å, b = 7.971 Å, c = 11.720 Å, α = 71.28°, β = 85.45° and γ = 74.46° (Journal of Materials Chemistry C, 2016; COD 7234869). The relaxed volume is 6.9% smaller. In the measured cell, the relaxed fractional coordinates put every atom but H within 0.13 Å of its measured place, and every H within 0.29 Å. A measured place of H is often rough, above all where it was found with X-rays, which hardly see H and put it too near the atom that it is bonded to. One C atom's nearest N in the measured crystal lies at 1.13 Å, and in the relaxed one those two lie 1.16 Å apart. Either the calculation or the measurement may be at fault, since published coordinates are often much less sure than the cell.", "Measured: volume 11.58 Å³/atom (298 K, diffraction)."], "structure": {"cell": {"a": 6.832, "b": 7.852, "c": 11.515, "alpha": 70.54, "beta": 84.83, "gamma": 74.28}, "sites": [["C", "2i", 0.0022, 0.2368, 0.2734], ["C", "2i", 0.0288, 0.5415, 0.6104], ["C", "2i", 0.0541, 0.5807, 0.7172], ["C", "2i", 0.0602, 0.3177, 0.4997], ["C", "2i", 0.0883, 0.3567, 0.6027], ["C", "2i", 0.1349, 0.441, 0.8281], ["C", "2i", 0.2565, 0.8968, 0.9849], ["C", "2i", 0.3349, 0.5978, 0.1358], ["C", "2i", 0.3522, 0.67, 0.2281], ["C", "2i", 0.3892, 0.4026, 0.1575], ["C", "2i", 0.4292, 0.5444, 0.3424], ["C", "2i", 0.4593, 0.5795, 0.4515], ["C", "2i", 0.4705, 0.2782, 0.2687], ["C", "2i", 0.4917, 0.3485, 0.3618], ["H", "2i", 0.1568, 0.9652, 0.0445], ["H", "2i", 0.1961, 0.9557, 0.8918], ["H", "2i", 0.307, 0.8185, 0.2145], ["H", "2i", 0.3663, 0.3541, 0.0834], ["H", "2i", 0.409, 0.9155, -0.0136], ["H", "2i", 0.485, 0.8708, 0.7166], ["O", "2i", 0.2667, 0.7021, 0.0215], ["N", "2i", 0.046, 0.0924, 0.2584], ["N", "2i", 0.1999, 0.3328, 0.9212], ["S", "2i", 0.4121, 0.7818, 0.4906], ["F", "2i", 0.1221, 0.1416, 0.5015], ["F", "2i", 0.177, 0.2163, 0.6994]], "relaxed_in": "r²SCAN+rVV10", "before_relaxation": {"source": "a measured one from the Crystallography Open Database", "space_group": "P-1", "cell": {"a": 7.066, "b": 7.971, "c": 11.72, "alpha": 71.28, "beta": 85.45, "gamma": 74.46}, "sites": [["C", "2i", 0.0058, 0.236, 0.2781], ["C", "2i", 0.027, 0.5411, 0.6095], ["C", "2i", 0.0517, 0.5797, 0.7133], ["C", "2i", 0.0597, 0.3213, 0.4993], ["C", "2i", 0.0855, 0.3585, 0.6007], ["C", "2i", 0.1338, 0.4428, 0.8231], ["C", "2i", 0.2583, 0.8912, 0.9962], ["C", "2i", 0.3364, 0.6015, 0.1406], ["C", "2i", 0.3508, 0.6691, 0.2347], ["C", "2i", 0.3927, 0.41, 0.1586], ["C", "2i", 0.4278, 0.5453, 0.3436], ["C", "2i", 0.4594, 0.5779, 0.454], ["C", "2i", 0.4691, 0.2868, 0.2675], ["C", "2i", 0.4883, 0.3552, 0.3607], ["H", "2i", 0.1714, 0.9433, 0.0503], ["H", "2i", 0.2087, 0.9509, 0.9153], ["H", "2i", 0.3097, 0.794, 0.2245], ["H", "2i", 0.3778, 0.3667, 0.0959], ["H", "2i", 0.3865, 0.9081, 0.0011], ["H", "2i", 0.4932, 0.8385, 0.7214], ["O", "2i", 0.27, 0.7043, 0.0279], ["N", "2i", 0.0486, 0.0972, 0.2609], ["N", "2i", 0.1974, 0.3427, 0.9124], ["S", "2i", 0.4153, 0.7757, 0.4943], ["F", "2i", 0.1189, 0.1462, 0.5002], ["F", "2i", 0.1695, 0.2217, 0.696]]}}, "notes_on_the_results": {"notes": ["DFT reaches this structure both by itself and after a learned potential has taken the relaxation's first steps. No distortion of lower symmetry was looked for, except any that an order of spins or orbitals brings, so the crystal may be unstable against one.", "With a gap as narrow as this crystal's, r²SCAN+rVV10 can put the wrong valley lowest, as it does in Ge.", "Its volume ends 7% smaller than in the measured structure from which it began. The calculation leaves out thermal and zero-point expansion.", "The strongest bonds, judged by their lengths, form separate C₁₆H₁₂O₂S₂ and C₁₂N₄F₄ groups, and the shortest contact between those is H–H at 2.15 Å. That joins two of one kind of part, and not parts of different kinds. Between atoms other than H it is S–F at 3.01 Å.", "No moments survive from a start with parallel spins.", "The band gap is indirect, from the zone-boundary point k = (0, 0.5, 0.5) to Γ. The least direct gap lies at the zone-boundary point k = (0, 0.5, 0.5). Here k is in the reciprocal axes of the conventional cell.", "In r²SCAN+rVV10, a gap as narrow as this crystal's is often half the real one, or less."]}, "run_times": {"relaxation_and_ground_state": ["The learned potential PET-MAD, first guess at the structure, which DFT may not use (52 atoms): 48 s on 4 vCPUs (AMD EPYC).", "r²SCAN+rVV10 single point, 4 runs (52 atoms): from 7 s (24 k-points, light settings) to 15 s (18 k-points, spin-polarised) on 16 vCPUs (AMD EPYC), summing to 47 s.", "r²SCAN+rVV10 relaxation, 5 runs (52 atoms): from 21 s (48 k-points, 2 steps) to 60 s (32 k-points, 14 steps) on 16 vCPUs (AMD EPYC), summing to 2.5 min.", "r²SCAN+rVV10 single point with band energies, 2 runs (52 atoms, 60 k-points): 21 s (bands at 155 k-points) and 22 s (bands at 31 k-points) on 16 vCPUs (AMD EPYC).", "Together these used 68 vCPU-minutes."]}}